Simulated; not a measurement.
{"formula": "CaSiO3", "space_group": "C2/c", "property": "point defect", "of": {"defect": "interstitial H"}, "method": {"name": "HSE06 supercell at one k-point, with the atoms held where r²SCAN left them after a search in PBEsol, and corrected for its size", "program": "VASP 6.6.1, with our DFT code for the band gap and the permittivities, and pydefect 0.10.1 for the correction", "known_error": "Hydrogen's levels were 0.09 eV from measured ones on average in eight semiconductors, though in wide gaps it came out deep where a shallow state is also seen."}, "notes": ["Charges from +1 to −1 were calculated, in a supercell of 90 atoms whose images lie 10.5 Å apart. There, at one mean-value k-point, away from Γ, VASP relaxed eleven defect structures with PBEsol, and then, with r²SCAN, the best at each charge that the defect held. A relaxation stops, often at its first step in the second functional, once it is predicted to gain under 4 meV more in the first or 8 meV in the second, and that gain is counted. One that runs out of steps may have up to 50 meV left. The size correction (after Kumagai and Oba) uses a static permittivity of 7.6 to 10.4 by axis.", "Only its likeliest places were calculated, so a lower one may have been missed. Only the nearest neighbours are listed, so longer bonds may be left out.", "The remaining notes are on the crystal's structure and ground state.", "A real form can lie above another if it is made at high pressure or temperature. DFT can also misrank two forms, as r²SCAN puts rutile above anatase, and hcp Co above bcc.", "The gap in r²SCAN is typically 20 to 30% too narrow, by our tests."], "caution": "Some of these results are doubtful; see the notes after them.", "structure": {"cell": {"a": 11.806, "b": 6.846, "c": 10.513, "beta": 111.26}, "sites": [["Ca", "4c", 0.25, 0.25, 0], ["Ca", "8f", 0.0869, 0.2407, 0.499], ["Si", "4e", 0, 0.8407, 0.25], ["Si", "8f", 0.1281, 0.4528, 0.2447], ["O", "4e", 0, 0.3581, 0.25], ["O", "8f", 0.0499, 0.0558, 0.8948], ["O", "8f", 0.1116, 0.3061, 0.7477], ["O", "8f", 0.1277, 0.4043, 0.096], ["O", "8f", 0.2293, 0.3989, 0.3876]], "relaxed_in": "r²SCAN", "starting_structure": "a measured one from the Crystallography Open Database"}, "values": {"host_band_gap_eV": 6.54, "stable_charges": [1, -1], "transition_levels": [{"charges": "+1/-1", "above_valence_band_eV": 4.35, "below_conduction_band_eV": 2.19}]}, "ground_state": {"method": "r²SCAN", "program": "our DFT code", "energy_above_hull_meV_per_atom": 17, "magnetic_order": "none"}, "notes_on_the_results": {"notes": ["VASP then ran HSE06 on three of the defect's structures and on the perfect cell, with the atoms held. Those are the states that were stable in r²SCAN or might become so, and the hybrid hasn't tested any other charge. The valence-band top is the perfect cell's highest level, moved by r²SCAN's step from its k-point to the true top, and the gap of 6.5 eV is HSE06's by our DFT code.", "As the Fermi level rises through the gap, the defect's charge goes from +1 to −1. (+1/−1) lies 4.35 eV above the valence-band top and 2.19 eV below the conduction-band bottom. It takes more than one electron at once (negative U), and there the charge 0 lies 1.10 eV higher.", "Counting from the valence-band top, the study from r²SCAN's energies, in the same gap, has (+1/−1) at 4.24 eV.", "At a charge of +1, it has 1 O at 1.02 Å. At a charge of −1, it has 1 Si at 1.57 Å.", "HSE06 often makes so wide a gap too narrow, by a few tenths of an eV or, in the widest, by over 2 eV, so levels may lie further from one edge or both than is given, and one just inside the true gap may be missed.", "The remaining notes are on the crystal's structure and ground state.", "The crystal lies 17 meV per atom above another structure of this formula, a measured one (COD 9005777) in space group P-1."]}, "run_times": {"this_property": ["Our DFT code, r²SCAN single point (30 atoms, 24 k-points): 11 s on 4 vCPUs (AMD EPYC).", "Our DFT code, HSE06 single point with band energies (30 atoms, 15 k-points, bands at 1 k-point): 64 s on 16 vCPUs (AMD EPYC).", "Our DFT code, r²SCAN single point with band energies (30 atoms, 63 k-points, bands at 4 k-points): 11 s on 16 vCPUs (AMD EPYC).", "Our DFT code, r²SCAN DFPT Γ-point phonons, permittivity and Born charges with their ground state (30 atoms, 24 k-points, further k-points of its own for the field's response): 6 s on one H100 GPU.", "pydefect, finite-size charge corrections, 13 runs: 2 to 4 s each on 4 vCPUs, summing to 35 s.", "Its runs, timed or not, include those on the perfect crystal, and the semilocal search for the defect's structures."]}}